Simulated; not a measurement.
{"formula": "LiZnAs", "space_group": "F-43m", "property": "infrared spectrum", "method": {"name": "r²SCAN, from the harmonic vibrations at Γ and the Born charges", "program": "dft", "known_error": "In our tests of r²SCAN on 200 measured infrared and Raman lines of 41 crystals, half of the frequencies were within 1.6% and nine in ten within 7%, soft ones worst, but no intensity was compared with a measurement."}, "notes": ["By symmetry, the optical modes are 2T2, seen in both Raman and infrared spectra.", "Only a few kinds of bond are examined in naming a mode's motion, so it may also stretch others.", "The lines are at their harmonic, transverse frequencies. Stability away from Γ wasn't calculated. Intensities are areas, averaged over directions and for a mole of the formula as it's written. A relative one has the largest as 100. Only the main shares of the kinetic energy are given.", "The remaining notes are on the crystal's structure and ground state.", "The gap in r²SCAN is typically 20 to 30% too narrow, by our tests."], "caution": "The crystal's structure or ground state is in some doubt; see the notes after the results.", "structure": {"cell": {"a": 5.905}, "sites": [["Li", "4a", 0, 0, 0], ["Zn", "4b", 0.5, 0.5, 0.5], ["As", "4c", 0.25, 0.25, 0.25]], "relaxed_in": "r²SCAN", "starting_structure": "a calculated one from the Materials Project"}, "values": {"infrared_active_lines": 2, "strongest_line_cm-1": 333, "its_intensity_km_per_mol": 527, "total_intensity_km_per_mol": 939, "highest_polar_longitudinal_frequency_cm-1": 361, "lines": [{"frequency_cm-1": 180, "symmetry": "T2", "relative_intensity": 78, "raman_active": true, "kinetic_energy": "Zn 55%, As 45%", "motion": "stretches Zn–As"}, {"frequency_cm-1": 333, "symmetry": "T2", "relative_intensity": 100, "raman_active": true, "kinetic_energy": "Li 95%", "motion": "stretches Li–As"}]}, "ground_state": {"method": "r²SCAN", "program": "dft", "energy_above_hull_meV_per_atom": 0, "magnetic_order": "none"}, "notes_on_the_results": {"notes": ["The Born charges, as means over directions and each element's atoms, are 1.01 for Li, 1.95 for Zn and −2.95 for As. A flat surface's strongest phonon polariton, at which the permittivity is −1, lies at 359 cm⁻¹.", "The remaining notes are on the crystal's structure and ground state.", "Learned potentials relaxed some other structures of this formula and put them higher, and DFT didn't calculate them, so one may still be lower."]}, "run_times": {"this_property": ["r²SCAN DFPT Γ-point phonons, permittivity and Born charges with their ground state (3 atoms, 432 k-points, 12×12×12 k-mesh for the density and further k-points of its own for the field's response): 18 s on 4 vCPUs (AMD EPYC)."]}}